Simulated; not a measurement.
{"formula": "ScRuGa2", "space_group": "Fm-3m", "property": "relaxed structure and formation energy", "method": {"name": "r²SCAN", "program": "dft", "known_error": "On alloys and other crystals with few anions or none in our tests, it missed measured formation enthalpies by 0.05 eV per atom and volumes by 1.5% on average. Its competing phases and elements may have used any of our builds. Put on one zero, their energies agreed within 0.13 meV per atom in nine of ten, but about one magnetic run in fifty ended in another state."}, "notes": ["A learned potential took the relaxation's first steps, and DFT finished it. No distortion of lower symmetry was looked for, except any that an order of spins or orbitals brings, so the crystal may be unstable against one.", "The hull is built from a list of measured and predicted phases of these elements, in the same method. Most of those were relaxed by a learned potential and then loosely by DFT, which in a few left the potential's cell as it was.", "In our tests the cohesive energies of 22 transition metals missed by 0.4 eV per atom on average, and a compound carries its elements' errors in proportion.", "The states at the Fermi level are averaged over about 0.1 eV.", "The formation energy is relative to hcp Sc (ferromagnetic in r²SCAN, unlike the real metal; the moments lower that metal by about 40 meV per Sc atom), hcp Ru and α-Ga.", "The relaxed crystal is itself among the listed phases, one from the Materials Project."], "caution": "Some of these results are doubtful; see the notes after them.", "values": {"formation_energy_eV_per_atom": -0.557, "energy_above_hull_meV_per_atom": 74, "cohesive_energy_eV_per_atom": 4.56, "band_gap_eV": 0.0, "states_at_fermi_level_per_eV_per_atom": 0.41, "unenhanced_sommerfeld_coefficient_mJ_per_K2_per_mol_of_atoms": 0.97, "density_g_per_cm3": 7.76, "volume_Å3_per_atom": 15.27, "magnetic_order": "none", "dimensions_of_bonding": 3, "is_polar": false, "nearest_neighbours_Å": {"Ru–Ga": 2.71, "Sc–Ga": 2.71}, "neighbours": {"Sc": "8 Ga at 2.71 Å and 6 Ru at 3.13 Å", "Ru": "8 Ga at 2.71 Å and 6 Sc at 3.13 Å", "Ga": "4 Ru at 2.71 Å, 4 Sc at 2.71 Å and 6 Ga at 3.13 Å"}, "lowest_mixture_of_other_formulas": [{"formula": "Sc2RuGa3", "space_group": "P6_3/mmc", "share_of_atoms": 0.5, "formation_energy_eV_per_atom": -0.709, "structure_is_by_analogy": true}, {"formula": "RuGa2", "space_group": "Fddd", "share_of_atoms": 0.25, "formation_energy_eV_per_atom": -0.439, "structure_is_from": "the Materials Project"}, {"formula": "ScRuGa", "space_group": "P-62m", "share_of_atoms": 0.25, "formation_energy_eV_per_atom": -0.665, "structure_is_by_analogy": true}], "energy_above_that_mixture_meV_per_atom": 74}, "structure": {"cell": {"a": 6.252}, "sites": [["Sc", "4a", 0, 0, 0], ["Ru", "4b", 0.5, 0.5, 0.5], ["Ga", "8c", 0.25, 0.25, 0.25]], "relaxed_in": "r²SCAN", "before_relaxation": {"source": "a calculated one from the Alexandria database", "space_group": "Fm-3m", "cell": {"a": 6.305}, "sites": [["Sc", "4a", 0, 0, 0], ["Ru", "4b", 0.5, 0.5, 0.5], ["Ga", "8c", 0.25, 0.25, 0.25]]}}, "notes_on_the_results": {"notes": ["Another structure of this formula, one from Alexandria in space group P2_1/m, lies 51 meV per atom below the crystal. That structure has a formation energy of −0.608 eV per atom and 16.4 Å³ per atom, and is listed with 8 atoms in its primitive cell. On its own mesh of k-points, that structure's gap is zero in r²SCAN.", "No lower state came from starting with parallel or opposed spins."]}, "run_times": {"relaxation_and_ground_state": ["The learned potential PET-MAD, first guess at the structure, which DFT may not use (4 atoms): 8 s on 4 vCPUs (AMD EPYC).", "r²SCAN single point, 7 runs: from 4 s (4 atoms, 8×8×8 k-mesh, light settings) to 12 s (8 atoms, 256 k-points, spin-polarised, light settings) on 4 vCPUs (Intel Xeon), summing to 49 s.", "r²SCAN relaxation, 2 runs (4 atoms): 6 s (9×9×9 k-mesh, 5 steps) and 11 s (15×15×15 k-mesh, 4 steps) on 4 vCPUs (Intel Xeon).", "r²SCAN single point with band energies (4 atoms, 9×9×9 k-mesh, bands at 132 k-points): 7 s on 4 vCPUs (Intel Xeon).", "Together these used 5.4 vCPU-minutes."]}}